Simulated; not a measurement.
{"formula": "CsGeI3", "space_group": "R3m", "property": "second-order optical susceptibility", "method": {"name": "r²SCAN perturbation theory to third order, for the electrons at low frequency with the ions held, on the structure from r²SCAN+rVV10", "program": "The DFT code, with our own scripts for the figures over directions", "known_error": "In our tests on CdTe, ZnGeP₂, GaAs and ZnO, whose gaps in r²SCAN are under 1.5 eV, the largest entries were 1.2, 1.2, 1.35 and 3.2 times those measured with infrared light (ZnO's by Zu et al., arXiv:2304.14532), and a smaller entry was far rougher."}, "notes": ["The response has local fields but no excitons, and keeps r²SCAN's own gap, which is about 0.8 eV on its k-mesh, though a mesh can miss the band edges.", "d is half of χ⁽²⁾, in Voigt's notation with x along a and z along c. Symmetry, and Kleinman's at low frequency, gives the entries that aren't listed, and all change sign in the inverted crystal.", "A powder's d is Kurtz and Perry's root mean square over orientations, which ignores phase matching. The largest d is a size, without its sign.", "The values leave out spin–orbit coupling."], "caution": "The crystal's structure or ground state is in some doubt; see the notes after the results.", "values": {"powder_d_pm_per_V": 111, "largest_d_with_pump_and_harmonic_polarised_alike_pm_per_V": 157, "light_polarised_for_that_d": "at θ = 59° from z and φ = 30° from x", "d_pm_per_V": {"d31": 95.5, "d22": -67.6, "d33": 42.7}, "refractive_indices_for_light_polarised": {"across c": 2.617, "along c": 2.596}, "miller_ratio_pm_per_V": 0.565}, "structure": {"cell": {"a": 8.323, "c": 10.508}, "sites": [["Cs", "3a", 0, 0, 0], ["Ge", "3a", 0, 0, 0.4681], ["I", "9b", 0.1657, 0.8343, 0.3367]], "relaxed_in": "r²SCAN+rVV10", "starting_structure": "a measured one from the Crystallography Open Database"}, "ground_state": {"method": "r²SCAN+rVV10", "program": "dft", "energy_above_hull_meV_per_atom": 0, "magnetic_order": "none"}, "notes_on_the_results": {"notes": ["Miller's ratio is the powder's d over the cube of the mean linear susceptibility. The run bounds its own numerical error at 0.40 pm/V in an entry of d.", "The remaining notes are on the crystal's structure and ground state.", "At its size, the gap in r²SCAN+rVV10 is typically 20 to 40% too narrow, by our tests, and can be under half the real one."]}, "run_times": {"this_property": ["r²SCAN DFPT Raman tensors and χ⁽²⁾ with their ground state (5 atoms, 4×4×4 k-mesh, 7×7×7 k-mesh for the density and further k-points of its own for the field's response): 7.7 min on 16 vCPUs (AMD EPYC)."]}}